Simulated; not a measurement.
{"formula": "Mg2Si", "space_group": "Fm-3m", "property": "Seebeck coefficient against doping and temperature", "of": {"carriers": "electrons"}, "method": {"name": "Boltzmann equation at a constant relaxation time, on r²SCAN's bands with spin–orbit coupling", "program": "The DFT code and BoltzTraP2 26.3.1", "known_error": "In our tests on 18 doped crystals with gaps under 1 eV in r²SCAN, it missed 76 measured coefficients by 24 μV/K in the median, and nine in ten by under 100."}, "notes": ["BoltzTraP2 interpolated the bands from 236 k-points that symmetry leaves distinct, and misses further points near the edges by about 2 meV.", "The undoped values hang on the gap, and the coefficient above all on the assumption that electrons and holes have the same relaxation time. At 300 K they hold only for a perfect crystal, since a real one's defects can outnumber so few carriers.", "Each mass is that of one parabolic band with as many electrons and the same conductivity or Seebeck coefficient. Those are of the electrons alone, and count the undoped crystal's own among them.", "While one sign of carrier conducts, the coefficient depends on how the relaxation time changes with energy, and not on its length. The second set of values has scattering in proportion to the density of states, which in doped crystals missed measurements by more, nearly always falling short, and sometimes had the wrong sign.", "Doping only moves the Fermi level in the static crystal's bands, which is crude at 10²¹ per cm³. Phonon drag and polarons are left out, and whether the crystal can be so doped or so heated isn't calculated."], "caution": "Some of these results are doubtful; see the notes after them.", "values": {"net_doping_per_cm3": [1e+18, 1e+19, 1e+20, 1e+21], "seebeck_coefficient_microvolt_per_K": {"300 K": [-430, -240, -94, -42], "600 K": [-211, -336, -176, -80], "900 K": [-44, -190, -236, -112]}, "seebeck_coefficient_with_scattering_by_density_of_states_microvolt_per_K": {"300 K": [-369, -182, -47, -19], "600 K": [-337, -268, -104, -38], "900 K": [-192, -234, -153, -59]}, "conductivity_over_relaxation_time_1e18_per_ohm_m_s": {"300 K": [0.099, 0.97, 8.7, 80], "600 K": [0.2, 0.9, 8.4, 80], "900 K": [1.4, 1.6, 8.3, 81]}, "undoped_seebeck_coefficient_microvolt_per_K": {"300 K": -99, "600 K": -30, "900 K": -23}, "undoped_seebeck_coefficient_with_scattering_by_density_of_states_microvolt_per_K": {"300 K": -569, "600 K": -283, "900 K": -182}, "undoped_conductivity_over_relaxation_time_1e18_per_ohm_m_s": {"300 K": 0.00092, "600 K": 0.18, "900 K": 1.4}, "undoped_carriers_of_each_sign_per_cm3": {"300 K": 5400000000000000.0, "600 K": 1.1e+18, "900 K": 9e+18}, "fermi_level_above_the_conduction_band_bottom_eV": {"300 K": [-0.06, 0.0, 0.11, 0.39], "600 K": [-0.16, -0.07, 0.08, 0.38], "900 K": [-0.16, -0.13, 0.04, 0.36]}, "conductivity_mass_in_electron_masses": {"300 K": [0.29, 0.29, 0.33, 0.35], "600 K": [0.32, 0.32, 0.34, 0.35], "900 K": [0.33, 0.33, 0.34, 0.35]}, "seebeck_mass_in_electron_masses": {"300 K": [0.61, 0.62, 0.72, 1.4], "600 K": [0.73, 0.74, 0.84, 1.4], "900 K": [0.9, 0.91, 0.98, 1.4]}, "highest_power_factor_over_relaxation_time_1e10_W_per_m_K2_s": {"300 K": 14, "600 K": 51, "900 K": 100}, "doping_at_that_power_factor_per_cm3": {"300 K": 1e+21, "600 K": 1e+21, "900 K": 1e+21}, "seebeck_coefficient_at_that_power_factor_microvolt_per_K": {"300 K": -42, "600 K": -80, "900 K": -112}, "with_a_coefficient_of_at_least_100_microvolt_per_K": {"highest_power_factor_over_relaxation_time_1e10_W_per_m_K2_s": {"300 K": 7.7, "600 K": 41}, "doping_at_that_power_factor_per_cm3": {"300 K": 9e+19, "600 K": 5e+20}, "seebeck_coefficient_at_that_power_factor_microvolt_per_K": {"300 K": -101, "600 K": -100}}, "gap_of_these_bands_eV": 0.43}, "structure": {"cell": {"a": 6.338}, "sites": [["Mg", "8c", 0.25, 0.25, 0.25], ["Si", "4a", 0, 0, 0]], "relaxed_in": "r²SCAN", "starting_structure": "a measured one from the Crystallography Open Database"}, "ground_state": {"method": "r²SCAN", "program": "dft", "energy_above_hull_meV_per_atom": 0, "magnetic_order": "none"}, "notes_on_the_results": {"notes": ["The undoped crystal's own electrons and holes change the coefficient by 10 μV/K or more up to 10¹⁹ per cm³ at 600 K and up to 10¹⁹ at 900 K, and the second set's often at heavier doping and lower temperature too. Those values hang on the gap, and on giving electrons and holes the same relaxation time. r²SCAN usually makes a gap too narrow. HSE06 gives these bands a gap of 0.55 eV.", "The bands have a gap of 0.43 eV, against a gap of 0.44 eV without spin–orbit coupling.", "Within 0.3 eV of their bottom, the conduction bands have minima at X (3 valleys). Valleys with a barrier of under 15 meV between them count as one.", "The highest power factor is sought among the dopings of 10¹⁷ to 10²¹ per cm³ that give the coefficient the carriers' own sign, and leave the Fermi level within 0.5 eV of the gap. At 300, 600 and 900 K it is still rising at one of those limits. At 300 and 600 K its coefficient is under 100 μV/K in size, so the carriers' own conduction of heat would leave a poor thermoelectric.", "The remaining notes are on the crystal's structure and ground state.", "In r²SCAN, a gap as narrow as this crystal's is often half the real one, or less."]}, "run_times": {"this_property": ["r²SCAN+SOC single point with band energies, 4 runs (3 atoms, 7×7×7 k-mesh): from 6 s (bands at 25 k-points) to 16 s (bands at 107 k-points) on 4 vCPUs, summing to 47 s.", "BoltzTraP2, band interpolation and Boltzmann transport (3 atoms, 5 bands, 236 irreducible k-points): 23 s on 4 vCPUs (AMD EPYC).", "BoltzTraP2, band interpolation and search for valleys (3 atoms, 5 bands, 236 irreducible k-points): 24 s on 4 vCPUs (AMD EPYC).", "Together these used 6.3 vCPU-minutes."]}}